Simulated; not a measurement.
{"formula": "SrMg3SiN4", "space_group": "I4_1/a", "property": "the gap in a hybrid made for molecules, with unscreened exchange at long range", "method": {"name": "a long-range corrected hybrid, starting from the crystal as relaxed in r²SCAN", "program": "dft", "settings": {"hybrid": "LC-wPBE"}, "run_in": "LC-ωPBE", "as_run": ["The DFT code calculated the crystal as relaxed in r²SCAN, with no atom moved, in LC-ωPBE, which has no exact exchange at short range and 100% at long range, on PBE."], "in_general": "CAM-B3LYP (Yanai et al., 2004) and LC-ωPBE (Vydrov and Scuseria, 2006) lack a crystal's screening. Spin–orbit coupling and zero-point motion are left out. Allowing for those, in our tests CAM-B3LYP's gaps were 1 to 3 eV too wide in semiconductors and main-group oxides, and LC-ωPBE's 4 to 5, reaching 5 and 7 with partly filled d shells. CAM-B3LYP was within about 1 eV in alkali halides and alkaline-earth fluorides. The DFT code gives the levels and the moments. Our own scripts find the band edges, taking levels between the k-mesh's points from a like hybrid of shorter range."}, "notes": ["The DFT code calculated the crystal as relaxed in r²SCAN, with no atom moved, in LC-ωPBE, which has no exact exchange at short range and 100% at long range, on PBE."], "structure": {"origin_choice": 2, "cell": {"a": 11.519, "c": 13.543}, "sites": [["Sr", "16f", 0.2393, 0.0113, 0.3248], ["Mg", "16f", 0.0032, 0.3898, 0.8204], ["Mg", "16f", 0.0213, 0.4104, 0.5604], ["Mg", "16f", 0.0264, 0.4044, 0.0621], ["Si", "16f", 0.0358, 0.427, 0.3064], ["N", "16f", 0.0436, 0.096, 0.4171], ["N", "16f", 0.0531, 0.0767, 0.2001], ["N", "16f", 0.0804, 0.0749, 0.6856], ["N", "16f", 0.0934, 0.086, 0.9485]], "relaxed_in": "r²SCAN", "starting_structure": "a measured one from the Crystallography Open Database"}, "values": {"band_gap_by_LC-ωPBE_in_eV": 9.06}, "notes_on_the_results": {"notes": ["Band gap (LC-ωPBE): 9.06 eV, indirect, from a point near k = (0, 0, 0.83) to Γ. The least direct gap is 9.45 eV, at a point near k = (0, 0, 0.17). r²SCAN's own gap is 3.16 eV, and its least direct gap is 3.49 eV. Here k is in the reciprocal axes of the conventional cell."]}, "run_times": {"this_calculation": ["LC-ωPBE single point (72 atoms, 2×2×2 k-mesh): 1.8 min on 32 vCPUs (AMD EPYC).", "The DFT code, double-range-separated hybrid single point with band energies (72 atoms, 2×2×2 k-mesh, bands at 3 k-points): 3.2 min on 32 vCPUs (AMD EPYC).", "Together these used 2.7 vCPU-hours."]}}